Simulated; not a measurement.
{"step": "SiCl2* → SiCl* + Cl*", "covered_by": "Si*, 16 in the cell, or 15.7 a nm²", "face": "Ru(0001)", "about": "Part of a network of reactions for the thermal atomic layer deposition of Ru on itself. The slab was cut from the crystal at rev-vdW-DF2's lattice (a = 2.711, c = 4.276 Å), and is 6.4 Å thick, with its lowest 50% of atoms held. In rev-vdW-DF2's tests of this slab with Cl, CO and an adatom, a finer k-mesh than the energies' moved an energy of adsorption by up to 0.01 eV (0.5%), a wider cell (where the site was the same) by 0.01 eV (0.6%), and more held layers by 0.07 eV (3.3%), where the percentages are of those energies' mean size.", "method": "Plane-wave PAW DFT in our DFT code. rev-vdW-DF2 made the structures and vibrations, from starts that learned potentials proposed, and r²SCAN+rVV10, optB88-vdW and RPBE are single points on those structures. optB88-vdW is close kin to rev-vdW-DF2, so their agreement shows little. RPBE has no dispersion, so it binds large fragments too weakly, to the slab and to each other. A star marks what is adsorbed. Energies are electronic, with no zero-point energy unless they say so. PET-MAD ran with D3 dispersion. The slab is Ru64, with its lowest 32 atoms held, in a cell of 1.02 nm² by 25 Å, with a dipole correction. Its k-mesh is 2×2 shifted for structures and 3×3 shifted for energies, which are extrapolated from a Gaussian smearing of 0.2 eV. Each energy had a search for lower electronic states. rev-vdW-DF2's also tested for a magnet, and the other methods have spin only where it found one. In a bond or a structure the slab's atoms are marked (s) and the layer's (l), and z is from the slab's highest atom under the layer alone. Atoms count as bonded within 1.22 times the sum of their covalent radii plus 0.1 Å, and hollows of different stacking aren't told apart. Wavenumbers are with the slab held still, so by the reduced mass the stretch of a bond to one of its atoms is too low, by up to about half where that atom is much the lighter. The layer is held still too, so the stretch of a heavy atom's bond to one of its light atoms can be several times too low. The layer serves as the surface. Its atoms stay near their places in the lowest arrangement found in which all touch the slab, and none of the slab's moves by over about 1.8 Å. Each energy is taken against that layer alone. Whatever the equation names is added to the whole layer. Whether such a layer would form, or last at a process's temperature, isn't tested here. Each reactant and product is at its lowest found, in a cell of its own with the whole layer.", "the_layer_alone_in_rev-vdW-DF2": {"copies_by_their_bonds": {"Si to 3 Ru": 16}, "contacts_of_bonding_length_between_copies": {"Si–Si": 48}}, "search": "The learned potential PET-MAD began 18 scans and 40 guesses with the bonds half made, and refined the lowest. DFT tried 2 of its lowest paths, and a lower one may exist. Moves between sites are taken to be faster than the step.", "known_errors": ["Against 15 barriers of small molecules on Ru, Rh, Ir and NiAl, derived from measurements (three are those of functionals that match molecular beams, one of them RPBE), the mean absolute error was 0.41 eV (46% of the mean size) in rev-vdW-DF2, 0.50 (55%) in r²SCAN+rVV10, 0.35 (39%) in optB88-vdW and 0.16 (18%) in RPBE. On average rev-vdW-DF2 put the 7 from the gas 0.56 eV (77%) too low, the 5 splittings on the surface 0.29 eV (31%) too low and the 3 recombinations 0.28 eV (22%) too high. In rev-vdW-DF2, 29 differences between them of over 0.2 eV (0.87 on average) were 58% off, and 86% had the right sign. So rev-vdW-DF2 missed our pass mark (0.2 eV and 25%, with differences under 50% off and 85% right in sign). RPBE met it. Trends between faces are barely tested. No measured case had a halogen, a precursor or a large ligand, or was on Mo or a silicide.", "That check is of clean faces. Among spectators only two values were checked, water's binding among O on Ru and CO's barrier to burning among O on Rh (with 0.44 of a layer, against the measured 0.5), and the mean absolute error was 0.18 eV (20% of the mean size) in rev-vdW-DF2, 0.33 (37%) in r²SCAN+rVV10, 0.18 (21%) in optB88-vdW and 0.27 (30%) in RPBE. These are too few for a pass.", "A lower arrangement may exist. A fragment that is no step's reactant has seldom had such a start.", "Of 161 random states and tops on covered faces, a search twice as long from another seed found one lower by over 0.1 eV for 29 (18%), by 1.12 eV at most, and only a higher one for 25. It found one for 1 of the 2 that had none.", "In 14 random cases with no spin in the narrower cells, VASP's r²SCAN+rVV10 gave the saddles' heights over their two ends within 0.008 eV of this program's on average (1.0% of their mean size), and 0.04 eV at worst."], "outcome": "The top is a saddle that was converged on DFT's forces, with a negative curvature along its mode. DFT relaxations from its two sides gave the structures before and after it. Those could stop at 0.05 eV/Å, so either may be a shelf and no true minimum.", "top_above_the_reactants_eV": {"covered": {"rev-vdW-DF2": 0.28, "r²SCAN+rVV10": 0.17, "optB88-vdW": 0.31, "RPBE": 0.36, "range": "0.19 eV, 68% of their mean size (0.14 eV without RPBE)"}, "clean": {"rev-vdW-DF2": 0.09, "r²SCAN+rVV10": 0.08, "optB88-vdW": 0.1, "RPBE": 0.12}}, "top_above_the_free_molecule_eV": {"covered": {"rev-vdW-DF2": -1.86, "r²SCAN+rVV10": -2.54, "optB88-vdW": -1.75, "RPBE": -1.07, "range": "1.47 eV, 81% of their mean size (0.79 eV without RPBE)", "signs": "agree"}, "clean": {"rev-vdW-DF2": -3.27, "r²SCAN+rVV10": -3.82, "optB88-vdW": -3.16, "RPBE": -2.37}}, "top_above_the_products_eV": {"covered": {"rev-vdW-DF2": 0.47, "r²SCAN+rVV10": 0.67, "optB88-vdW": 0.44, "RPBE": 0.45, "range": "0.23 eV, 45% of their mean size (0.23 eV without RPBE)"}, "clean": {"rev-vdW-DF2": 0.92, "r²SCAN+rVV10": 1.0, "optB88-vdW": 0.87, "RPBE": 0.83}}, "reaction_energy_eV": {"covered": {"rev-vdW-DF2": -0.19, "r²SCAN+rVV10": -0.51, "optB88-vdW": -0.14, "RPBE": -0.1, "range": "0.41 eV, 174% of their mean size (0.37 eV without RPBE)", "signs": "agree"}, "clean": {"rev-vdW-DF2": -0.84, "r²SCAN+rVV10": -0.92, "optB88-vdW": -0.77, "RPBE": -0.71}}, "rise_of_the_top_from_the_clean_face_eV": {"rev-vdW-DF2": 1.41, "r²SCAN+rVV10": 1.29, "optB88-vdW": 1.42, "RPBE": 1.31, "range": "0.13 eV, 10% of their mean size (0.13 eV without RPBE)", "signs": "agree"}, "rates": {"about": "By transition-state theory, at kT/h over the highest in free energy of the top and the two sides, with no tunnelling, diffusion or count of equivalent paths. Where two fragments meet, a constant is per site, and is to be multiplied by both coverages. The adsorbate's atoms vibrate harmonically on a rigid slab, with imaginary modes and those under 50 cm⁻¹ raised to that, which understates the entropy of what is loosely bound. They leave out the layer's own vibrations and the entropy of its arrangements.", "°C": [200, 300, 400], "forward": {"rev-vdW-DF2_zero_point_change_to_the_top_eV": -0.01, "rev-vdW-DF2_prefactor_over_the_top_at_300_°C_per_s": "1.4e+12", "log10_rate_constant_per_s": {"rev-vdW-DF2": [9.3, 9.8, 10.2], "r²SCAN+rVV10": [10.5, 10.8, 11.0], "optB88-vdW": [9.0, 9.6, 10.0], "RPBE": [8.5, 9.1, 9.6], "range": [2.0, 1.7, 1.4], "range_without_RPBE": [1.5, 1.2, 1.0]}}, "backward": {"rev-vdW-DF2_zero_point_change_to_the_top_eV": -0.02, "rev-vdW-DF2_prefactor_over_the_top_at_300_°C_per_s": "3.9e+12", "log10_rate_constant_per_s": {"rev-vdW-DF2": [7.7, 8.6, 9.2], "r²SCAN+rVV10": [5.6, 6.8, 7.7], "optB88-vdW": [8.0, 8.8, 9.4], "RPBE": [7.9, 8.8, 9.3], "range": [2.4, 2.0, 1.7], "range_without_RPBE": [2.4, 2.0, 1.7]}}, "from_the_gas": {"about": "Of an ideal gas that is trapped at every collision, and then either leaves or takes this step, on 15 sites a nm².", "collisions_per_site_and_s_at_10_Pa": [8100.0, 7400.0, 6800.0], "log10_chance_per_collision": {"rev-vdW-DF2": [0.0, 0.0, 0.0], "r²SCAN+rVV10": [0.0, 0.0, 0.0], "optB88-vdW": [0.0, 0.0, 0.0], "RPBE": [0.0, 0.0, 0.0], "range": [0.0, 0.0, 0.0], "range_without_RPBE": [0.0, 0.0, 0.0]}}}, "in_rev-vdW-DF2": {"apart": {"SiCl2*": "Si to 3 Si", "Cl*": "Cl to 1 Si", "SiCl*": "Si to 3 Si"}, "along_the_path": {"before": {"eV_against_the_top_on_the_structures_mesh": -0.28, "parting_Cl1–Si2_Å": 2.09, "bonded": "Si to 3 Si"}, "top": {"eV_against_the_top_on_the_structures_mesh": 0.0, "parting_Cl1–Si2_Å": 2.34, "bonded": "Cl to 1 Si; Si to 3 Si"}, "after": {"eV_against_the_top_on_the_structures_mesh": -0.18, "parting_Cl1–Si2_Å": 3.12, "bonded": "Cl to 1 Si; Si to 3 Si"}}, "at_the_top": {"bonds_to_the_slab_Å": {"Cl1–Si(l)": [2.46], "Si2–Si(l)": [2.35, 2.35, 2.62]}, "own_bonds_Å": {"Cl1–Si2": 2.34, "Si2–Cl3": 2.06}, "bader_charge_e": -0.22, "bader_charges_e": {"Cl1": -0.63, "Si2": 1.13, "Cl3": -0.71}, "work_function_eV": {"the_layer_alone": 5.33, "with_it": 5.15}, "wavenumbers_cm-1": "99i 53 90 99 148 203 269 315 561", "structure_Å": "Cl1 0.00 0.00 4.27; Si2 1.95 -1.12 3.60; Cl3 2.64 -1.52 5.50; Si(l) -0.58 0.34 1.90; Si(l) 0.85 -2.35 1.92; Si(l) 3.71 -2.14 1.95; Si(l) 2.46 0.44 1.92"}}, "doubts": ["Some of these results are doubtful; see the notes after them."], "notes_on_the_results": {"doubts": ["The layer itself may not last. In rev-vdW-DF2 a structure of it in which a copy rose out of contact with the slab lay 0.62 eV lower, and was set aside."]}, "run_times": ["a search for a fragment's layers with the learned potential PET-MAD (86 atoms): 1,168 s on 16 vCPUs (AMD EPYC).", "anneals by molecular dynamics, and relaxations with a learned potential, and not DFT (80 atoms): 99 s on one shared H100.", "relaxations with a learned potential, and not DFT (80 atoms): 1 s on one shared H100.", "rev-vdW-DF2 relaxation of a slab in our DFT code, 5 runs (80 atoms): 40 to 194 s each on 16 vCPUs (AMD EPYC, Intel Xeon).", "rev-vdW-DF2 single point on a slab in our DFT code, with a search for lower electronic states, 4 runs (80 to 83 atoms): 21 to 313 s each on 16 vCPUs (AMD EPYC).", "a search for a fragment's poses with the learned potential PET-MAD (83 atoms): 393 s on 16 vCPUs (AMD EPYC).", "a search for a step's saddles with the learned potential PET-MAD (83 atoms): 1,215 s on 16 vCPUs (Intel Xeon).", "rev-vdW-DF2 search for a saddle and its ends in our DFT code, with the learned potential PET-MAD choosing the steps (83 atoms): 442 s on 16 vCPUs (AMD EPYC).", "r²SCAN+rVV10 single point on a slab in our DFT code, with a search for lower electronic states, 2 runs (80 to 83 atoms): 127 to 238 s each on 16 vCPUs (AMD EPYC, Intel Xeon).", "optB88-vdW single point on a slab in our DFT code, with a search for lower electronic states, 2 runs (80 to 83 atoms): 60 to 128 s each on 16 vCPUs (AMD EPYC, Intel Xeon).", "RPBE single point on a slab in our DFT code, with a search for lower electronic states, 2 runs (80 to 83 atoms): 49 to 73 s each on 16 vCPUs (Intel Xeon).", "rev-vdW-DF2 force constants of an adsorbate by finite differences in our DFT code (83 atoms): 318 s on 16 vCPUs (AMD EPYC)."]}